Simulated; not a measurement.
{"series": "A free film of a compound in the phase polar orthorhombic (Pca2₁) with (001) faces, 4 layers of cations thick, at its crystal's own lattice, with 2 × (H2O taken up) on each face of the cell", "what_changes": "the compound", "about": "These values are gathered from the members' own records, and the series may have further members that aren't given here. A pair of members is compared in the methods that have both. The methods disagree on it if two put it in opposite orders, each by more than any stated margin, and it's otherwise too close to tell if one is within that margin. Signs are counted likewise. A percentage is null where the mean size is within the margin. Agreement between methods doesn't show that they're right.", "quantities": [{"quantity": "the film's energy over the compound's usual crystal, against free H2O at 0 K, in meV per cation", "methods_and_checks": ["Single points, in VASP unless another code is named, on r²SCAN+rVV10 structures that the learned potential PET-MAD searched, at 0 K with static nuclei. One-shot HSE06 is HSE06's energy and levels on r²SCAN+rVV10's orbitals, without self-consistency. r²SCAN+rVV10's adsorption energies of water, with no vibrations, against 10 heats measured on oxides' powders: 39% off on average (our mark is 25%), and 10 are too large in size; the changes between them are 59% off (mark 50%), and 26 of 33 go the right way. This missed our marks. r²SCAN+rVV10's adsorption energies of water and ammonia, with no vibrations, against 6 from thermal desorption off single faces of TiO2 and MgO: 24% off on average (our mark is 25%), and 5 are too large in size; the changes between them are 40% off (mark 50%), and 6 of 6 go the right way. This met our marks. r²SCAN+rVV10's surface energies with water, against 7 measured on powders: 62% off on average (our mark is 25%), and 0 are too large in size; the changes between them are 92% off (mark 50%), and 13 of 17 go the right way. This missed our marks. A search with twice the effort, from another seed, found a lower form, by over 0.02 J/m², in 3 of 34 films with an ending or moved ions that keep their phase. The largest gain was 0.09 J/m², or 8% of their mean surface energy. The records give the forms so found, but a film with no such start may have missed as much."], "members": [{"member": "HfO2", "note": "A film that we count as having left this phase is 0.20 J/m² lower in r²SCAN+rVV10. Its faces have over 11 μC/cm² of uncancelled charge. Any faces with which it leaves its phase are passed over, so its faces needn't be those that it has at other thicknesses.", "r²SCAN+rVV10": 72.6, "r²SCAN": 66.3, "PBEsol": 50.9, "LDA": -95.6, "one-shot HSE06": 120.1, "HSE06": 117.5}, {"member": "ZrO2", "note": "A film that we count as having left this phase is 0.16 J/m² lower in r²SCAN+rVV10. Its faces have over 11 μC/cm² of uncancelled charge. Any faces with which it leaves its phase are passed over, so its faces needn't be those that it has at other thicknesses.", "r²SCAN+rVV10": 37.2, "r²SCAN": 35.1, "PBEsol": 28.3, "LDA": -116.3, "one-shot HSE06": 96.7, "HSE06": 94.8}, {"member": "Hf0.5Zr0.5O2", "note": "A film that we count as having left this phase is 0.18 J/m² lower in r²SCAN+rVV10. Its faces have over 11 μC/cm² of uncancelled charge. Any faces with which it leaves its phase are passed over, so its faces needn't be those that it has at other thicknesses.", "r²SCAN+rVV10": 53.4, "r²SCAN": 48.6, "PBEsol": 37.5, "LDA": -107.4, "one-shot HSE06": 105.0, "HSE06": 102.8}], "agreement": {"margin": 3.0, "all methods": {"on_each_member's_sign": {"agree": 0, "disagree": 3}, "on_each_pair's_order": {"agree": 3, "disagree": 0}}, "r²SCAN against r²SCAN+rVV10": {"on_each_member's_sign": {"agree": 3, "disagree": 0}, "on_each_pair's_order": {"agree": 3, "disagree": 0}, "mean_difference": -4.4, "mean_absolute_difference_as_percent_of_the_mean_size": 8.1, "mean_absolute_difference_in_changes_between_members_as_percent_of_their_mean_size": 11.9}, "PBEsol against r²SCAN+rVV10": {"on_each_member's_sign": {"agree": 3, "disagree": 0}, "on_each_pair's_order": {"agree": 3, "disagree": 0}, "mean_difference": -15.5, "mean_absolute_difference_as_percent_of_the_mean_size": 28.5, "mean_absolute_difference_in_changes_between_members_as_percent_of_their_mean_size": 36.2}, "LDA against r²SCAN+rVV10": {"on_each_member's_sign": {"agree": 0, "disagree": 3}, "on_each_pair's_order": {"agree": 3, "disagree": 0}, "mean_difference": -161.0, "mean_absolute_difference_as_percent_of_the_mean_size": 295.6, "mean_absolute_difference_in_changes_between_members_as_percent_of_their_mean_size": 41.5}, "one-shot HSE06 against r²SCAN+rVV10": {"on_each_member's_sign": {"agree": 3, "disagree": 0}, "on_each_pair's_order": {"agree": 3, "disagree": 0}, "mean_difference": 52.9, "mean_absolute_difference_as_percent_of_the_mean_size": 97.2, "mean_absolute_difference_in_changes_between_members_as_percent_of_their_mean_size": 33.9}, "HSE06 against r²SCAN+rVV10": {"on_each_member's_sign": {"agree": 3, "disagree": 0}, "on_each_pair's_order": {"agree": 3, "disagree": 0}, "mean_difference": 50.6, "mean_absolute_difference_as_percent_of_the_mean_size": 93.1, "mean_absolute_difference_in_changes_between_members_as_percent_of_their_mean_size": 35.9}}}, {"quantity": "the film's gap, in eV", "methods_and_checks": ["Single points, in VASP unless another code is named, on r²SCAN+rVV10 structures that the learned potential PET-MAD searched, at 0 K with static nuclei. One-shot HSE06 is HSE06's energy and levels on r²SCAN+rVV10's orbitals, without self-consistency. The crystals' ionisation energies in HSE06, one-shot or self-consistent, against 9 from photoemission on oxides and GaN: 7% off on average (our mark is 10%), and 3 are too large in size; the changes between them are 71% off (mark 50%), and 24 of 27 go the right way. This missed our marks. A search with twice the effort, from another seed, found a lower form, by over 0.02 J/m², in 3 of 34 films with an ending or moved ions that keep their phase. The largest gain was 0.09 J/m², or 8% of their mean surface energy. The records give the forms so found, but a film with no such start may have missed as much. With hydrogen on the faces, the levels depend on which of several nearly tied arrangements is lowest. In 33 of our first 94 watered films with several forms, those within 0.1 eV of each other differed by over 0.5 eV in the vacuum's step, and by up to 1.9 eV, or 30% of an ionisation energy. One-shot gaps are wider than self-consistent ones by 10% in TiO2, 32% in CeO2, and within 5% of them in our other compounds that had both."], "members": [{"member": "HfO2", "note": "A film that we count as having left this phase is 0.20 J/m² lower in r²SCAN+rVV10. Its faces have over 11 μC/cm² of uncancelled charge. Any faces with which it leaves its phase are passed over, so its faces needn't be those that it has at other thicknesses.", "r²SCAN+rVV10": 3.59, "one-shot HSE06": 4.36, "HSE06": 4.22}, {"member": "ZrO2", "note": "A film that we count as having left this phase is 0.16 J/m² lower in r²SCAN+rVV10. Its faces have over 11 μC/cm² of uncancelled charge. Any faces with which it leaves its phase are passed over, so its faces needn't be those that it has at other thicknesses.", "r²SCAN+rVV10": 3.87, "one-shot HSE06": 4.93, "HSE06": 4.73}, {"member": "Hf0.5Zr0.5O2", "note": "A film that we count as having left this phase is 0.18 J/m² lower in r²SCAN+rVV10. Its faces have over 11 μC/cm² of uncancelled charge. Any faces with which it leaves its phase are passed over, so its faces needn't be those that it has at other thicknesses.", "r²SCAN+rVV10": 3.76, "one-shot HSE06": 4.79, "HSE06": 4.47}], "agreement": {"margin": 0.05, "all methods": {"on_each_member's_sign": {"agree": 3, "disagree": 0}, "on_each_pair's_order": {"agree": 3, "disagree": 0}}, "one-shot HSE06 against r²SCAN+rVV10": {"on_each_member's_sign": {"agree": 3, "disagree": 0}, "on_each_pair's_order": {"agree": 3, "disagree": 0}, "mean_difference": 0.953, "mean_absolute_difference_as_percent_of_the_mean_size": 25.5, "mean_absolute_difference_in_changes_between_members_as_percent_of_their_mean_size": 103.6}, "HSE06 against r²SCAN+rVV10": {"on_each_member's_sign": {"agree": 3, "disagree": 0}, "on_each_pair's_order": {"agree": 3, "disagree": 0}, "mean_difference": 0.733, "mean_absolute_difference_as_percent_of_the_mean_size": 19.6, "mean_absolute_difference_in_changes_between_members_as_percent_of_their_mean_size": 82.1}}}, {"quantity": "the vacuum's level beside the polarisation's negative face, over that beside its positive one, in eV", "methods_and_checks": ["Single points, in VASP unless another code is named, on r²SCAN+rVV10 structures that the learned potential PET-MAD searched, at 0 K with static nuclei. One-shot HSE06 is HSE06's energy and levels on r²SCAN+rVV10's orbitals, without self-consistency. It hasn't been checked against measurements. A search with twice the effort, from another seed, found a lower form, by over 0.02 J/m², in 3 of 34 films with an ending or moved ions that keep their phase. The largest gain was 0.09 J/m², or 8% of their mean surface energy. The records give the forms so found, but a film with no such start may have missed as much. With hydrogen on the faces, the levels depend on which of several nearly tied arrangements is lowest. In 33 of our first 94 watered films with several forms, those within 0.1 eV of each other differed by over 0.5 eV in the vacuum's step, and by up to 1.9 eV, or 30% of an ionisation energy."], "members": [{"member": "HfO2", "note": "A film that we count as having left this phase is 0.20 J/m² lower in r²SCAN+rVV10. Its faces have over 11 μC/cm² of uncancelled charge. Any faces with which it leaves its phase are passed over, so its faces needn't be those that it has at other thicknesses.", "r²SCAN+rVV10": 0.72, "r²SCAN": 0.72, "PBEsol": 0.6, "LDA": 0.58}, {"member": "ZrO2", "note": "A film that we count as having left this phase is 0.16 J/m² lower in r²SCAN+rVV10. Its faces have over 11 μC/cm² of uncancelled charge. Any faces with which it leaves its phase are passed over, so its faces needn't be those that it has at other thicknesses.", "r²SCAN+rVV10": 0.45, "r²SCAN": 0.45, "PBEsol": 0.37, "LDA": 0.37}, {"member": "Hf0.5Zr0.5O2", "note": "A film that we count as having left this phase is 0.18 J/m² lower in r²SCAN+rVV10. Its faces have over 11 μC/cm² of uncancelled charge. Any faces with which it leaves its phase are passed over, so its faces needn't be those that it has at other thicknesses.", "r²SCAN+rVV10": 0.57, "r²SCAN": 0.57, "PBEsol": 0.44, "LDA": 0.46}], "agreement": {"margin": 0.05, "all methods": {"on_each_member's_sign": {"agree": 3, "disagree": 0}, "on_each_pair's_order": {"agree": 3, "disagree": 0}}, "r²SCAN against r²SCAN+rVV10": {"on_each_member's_sign": {"agree": 3, "disagree": 0}, "on_each_pair's_order": {"agree": 3, "disagree": 0}, "mean_difference": 0.0, "mean_absolute_difference_as_percent_of_the_mean_size": 0.0, "mean_absolute_difference_in_changes_between_members_as_percent_of_their_mean_size": 0.0}, "PBEsol against r²SCAN+rVV10": {"on_each_member's_sign": {"agree": 3, "disagree": 0}, "on_each_pair's_order": {"agree": 3, "disagree": 0}, "mean_difference": -0.11, "mean_absolute_difference_as_percent_of_the_mean_size": 19.0, "mean_absolute_difference_in_changes_between_members_as_percent_of_their_mean_size": 18.5}, "LDA against r²SCAN+rVV10": {"on_each_member's_sign": {"agree": 3, "disagree": 0}, "on_each_pair's_order": {"agree": 3, "disagree": 0}, "mean_difference": -0.11, "mean_absolute_difference_as_percent_of_the_mean_size": 19.0, "mean_absolute_difference_in_changes_between_members_as_percent_of_their_mean_size": 22.2}}}, {"quantity": "the polar shift in the film's middle, as a percentage of the crystal's", "methods_and_checks": ["Single points, in VASP unless another code is named, on r²SCAN+rVV10 structures that the learned potential PET-MAD searched, at 0 K with static nuclei. One-shot HSE06 is HSE06's energy and levels on r²SCAN+rVV10's orbitals, without self-consistency. It hasn't been checked against measurements. A search with twice the effort, from another seed, found a lower form, by over 0.02 J/m², in 3 of 34 films with an ending or moved ions that keep their phase. The largest gain was 0.09 J/m², or 8% of their mean surface energy. The records give the forms so found, but a film with no such start may have missed as much. With hydrogen on the faces, the levels depend on which of several nearly tied arrangements is lowest. In 33 of our first 94 watered films with several forms, those within 0.1 eV of each other differed by over 0.5 eV in the vacuum's step, and by up to 1.9 eV, or 30% of an ionisation energy."], "members": [{"member": "HfO2", "note": "A film that we count as having left this phase is 0.20 J/m² lower in r²SCAN+rVV10. Its faces have over 11 μC/cm² of uncancelled charge. Any faces with which it leaves its phase are passed over, so its faces needn't be those that it has at other thicknesses.", "r²SCAN+rVV10": 31.0}, {"member": "ZrO2", "note": "A film that we count as having left this phase is 0.16 J/m² lower in r²SCAN+rVV10. Its faces have over 11 μC/cm² of uncancelled charge. Any faces with which it leaves its phase are passed over, so its faces needn't be those that it has at other thicknesses.", "r²SCAN+rVV10": 22.0}, {"member": "Hf0.5Zr0.5O2", "note": "A film that we count as having left this phase is 0.18 J/m² lower in r²SCAN+rVV10. Its faces have over 11 μC/cm² of uncancelled charge. Any faces with which it leaves its phase are passed over, so its faces needn't be those that it has at other thicknesses.", "r²SCAN+rVV10": 28.0}]}]}